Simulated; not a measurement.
{"formula": "La8Y2Mg", "space_group": "C2/m", "property": "plasma frequency and Fermi velocity", "method": {"name": "r²SCAN", "program": "The DFT code and BoltzTraP2 26.3.1", "known_error": "In our tests on 28 metals, its plasma frequencies missed the measured ones by 13% in the median and were mostly too high, most of all in the magnets Fe and FeSn, at 1.7 and 2.6 times the measured."}, "notes": ["BoltzTraP2 interpolated the bands from 3634 irreducible k-points. The sums over the Fermi surface are at 300 K, without spin–orbit coupling. The plasma frequency is Drude's, unscreened. All electrons are taken to have one mean free path λ, which isn't calculated. Correlations that make electrons heavier are left out."], "values": {"plasma_frequency_eV": 2.3, "rms_fermi_velocity_1e5_m_per_s": 2.34, "resistivity_times_mean_free_path_1e-16_ohm_m2": 23.4, "lowest_plasma_frequency_eV": 2.1, "highest_plasma_frequency_eV": 2.54, "resistivity_times_mean_free_path_along_best_axis_1e-16_ohm_m2": 19.5, "resistivity_times_mean_free_path_along_worst_axis_1e-16_ohm_m2": 27.8}, "structure": {"cell": {"a": 17.324, "b": 5.836, "c": 9.207, "beta": 121.44}, "sites": [["La", "4i", 0.0835, 0, 0.4369], ["La", "4i", 0.1806, 0, 0.9382], ["La", "4i", 0.3701, 0, 0.8346], ["La", "4i", 0.4325, 0, 0.2798], ["Y", "4i", 0.2677, 0, 0.3944], ["Mg", "2a", 0, 0, 0]], "relaxed_in": "r²SCAN", "starting_structure": "a calculated one from the Alexandria database"}, "ground_state": {"method": "r²SCAN", "program": "dft", "energy_above_hull_meV_per_atom": 70, "magnetic_order": "none", "kind_of_order_is_decided_in_this_method": false}, "notes_on_the_results": {"notes": ["The plasma frequency is 2.54 eV along b, 2.22 at 5° from the normal to the bc plane and 2.10 at 5° from c, with a root mean square of 2.30. On their own k-mesh, these sums have 1.33 states per eV and atom at the Fermi level.", "The resistivity times λ is 19.5 × 10⁻¹⁶ Ω m² along b, 24.5 normal to the bc plane and 27.8 along c, with a harmonic mean of 23.4."]}, "run_times": {"this_property": ["r²SCAN single point with band energies, 11 runs (11 atoms, 120 k-points): from 17 s (bands at 58 k-points) to 1.8 min (bands at 1,212 k-points) on 16 vCPUs (Intel Xeon), summing to 12 min.", "BoltzTraP2, band interpolation and Boltzmann transport, 4 runs (11 atoms): from 3 s (11 bands, 58 irreducible k-points) to 8 s (12 bands, 1,214 irreducible k-points) on 4 vCPUs (Intel Xeon), summing to 18 s.", "BoltzTraP2, band interpolation and Boltzmann transport (11 atoms, 12 bands, 3,634 irreducible k-points): 36 s on 32 vCPUs (AMD EPYC).", "Together these used 3.5 vCPU-hours."]}}